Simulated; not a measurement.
{"formula": "Mg3Rh4Ge", "space_group": "P4/mmm", "property": "Bader charges", "method": {"name": "r²SCAN, with Bader's analysis of the density", "program": "our DFT code", "known_error": "In our tests on over 100 crystals, our DFT code's and VASP's mean charges of an element differed by 0.01 e in the median, and by about 0.3 e at most, in perchlorates, where our DFT code's match a calculation with all the electrons."}, "notes": ["A Bader charge is not an oxidation state: in a salt it's usually smaller, and in an alloy it also counts how the atoms share the space.", "Our own script averages the atoms' charges, and gives any maximum of the density on a bond between two like atoms of a non-metal or metalloid to those atoms.", "Electrons between the atoms, as in an electride, count as an atom's unless the density has a maximum there."], "structure": {"cell": {"a": 4.308, "c": 6.139}, "sites": [["Mg", "1a", 0, 0, 0], ["Mg", "1b", 0, 0, 0.5], ["Mg", "1c", 0.5, 0.5, 0], ["Rh", "4i", 0, 0.5, 0.2616], ["Ge", "1d", 0.5, 0.5, 0.5]], "relaxed_in": "r²SCAN", "starting_structure": "a calculated one from the Open Quantum Materials Database"}, "values": {"mean_charges_e": {"Mg": 1.59, "Rh": -1.26, "Ge": 0.25}, "mean_basin_volumes_Å3": {"Mg": 5.0, "Rh": 21.4, "Ge": 13.6}}, "ground_state": {"method": "r²SCAN", "program": "our DFT code", "energy_above_hull_meV_per_atom": 0, "magnetic_order": "none"}, "run_times": {"this_property": ["Our DFT code, r²SCAN single point with Bader charges (8 atoms, 768 k-points): 24 s on 4 vCPUs (AMD EPYC)."]}}